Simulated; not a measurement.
{"formula": "HgBHS", "space_group": "R3m", "property": "band gap", "method": {"name": "HSE06, without phonons or spin–orbit coupling, but for the values that name the coupling", "program": "dft", "known_error": "In our tests HSE06 closed several narrow gaps, of up to 0.3 eV, and an optical one of 0.75 eV. A zero can also be false where the real crystal has a lower symmetry."}, "notes": ["The calculation keeps the crystal's symmetry, so it could miss a gap that needs orbitals or charges to order, or atoms to pair."], "values": {"band_gap_eV": 0.0, "band_gap_with_spin_orbit_eV": 0.0}, "structure": {"cell": {"a": 3.079, "c": 23.157}, "sites": [["Hg", "3a", 0, 0, 0], ["B", "3a", 0, 0, 0.4923], ["H", "3a", 0, 0, 0.4406], ["S", "3a", 0, 0, 0.1932]], "relaxed_in": "r²SCAN+rVV10", "starting_structure": "a calculated one from the Open Quantum Materials Database"}, "ground_state": {"method": "r²SCAN+rVV10", "program": "dft", "energy_above_hull_meV_per_atom": 74, "band_gap_eV": 0.06, "band_gap_with_spin_orbit_eV": 0.0, "magnetic_order": "none"}, "notes_on_the_results": {"notes": ["The valence and conduction bands overlap, by at least 0.21 eV.", "When HSE06 is made self-consistent with spin–orbit coupling, any gap is still under 0.05 eV.", "The remaining notes are on the crystal's structure and ground state.", "Spin–orbit coupling takes the ground state's density of states at the Fermi level from 0.00 to 0.02 per eV per atom."]}, "run_times": {"this_property": ["HSE06 single point with band energies (4 atoms, 432 k-points, bands at 8 k-points): 34 s on 16 vCPUs (Intel Xeon).", "HSE06+SOC single point with band energies (4 atoms, 432 k-points, bands at 2 k-points): 2.1 min on 16 vCPUs (AMD EPYC).", "r²SCAN single point, 2 runs (4 atoms): 5 s (169 k-points) and 9 s (722 k-points) on 4 vCPUs (Intel Xeon).", "r²SCAN single point with band energies, 6 runs (4 atoms, 432 k-points): from 5 s (bands at 15 k-points) to 10 s (bands at 210 k-points) on 4 vCPUs, summing to 46 s.", "r²SCAN+SOC single point with band energies (4 atoms, 338 k-points, with a search for the band edges over many further k-points): 27 s on 4 vCPUs (Intel Xeon).", "Together these used 48 vCPU-minutes.", "Of these, the runs added for a study of the band edges with spin–orbit coupling (methods run: r²SCAN, r²SCAN+SOC) used 5.8 vCPU-minutes.", "A calculation may also rest on runs that weren't added for it."]}}